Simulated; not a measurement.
{"formula": "Na6MnI2Br6", "space_group": "Fm-3m", "property": "effective masses", "method": {"name": "r²SCAN+U+rVV10 without spin–orbit coupling or phonons, as the bare bands' conductivity masses, averaged over each edge's carriers at 300 K", "program": "The DFT code and BoltzTraP2 26.3.1"}, "notes": ["The distance to the next band is the least at one k-point, among the states within 0.1 eV of the edge.", "The masses are averaged over magnetic domains.", "Spin–orbit coupling on its heavy atoms can change the masses markedly.", "The moments are held in their order, which a real crystal may have lost at 300 K. Another order, even of nearly the same energy, can halve or double a heavy mass.", "These masses can depend strongly on the U, and with the same U two codes differed by a quarter in one of our tests. Real carriers in such a crystal may hop as small polarons, which are left out.", "The remaining notes are on the crystal's structure and ground state.", "In our tests on five chlorides and bromides, the gap in r²SCAN with a U was up to 1.5 eV too narrow.", "r²SCAN+U+rVV10 can choose the wrong magnetic order, or give one to a crystal that really has none."], "caution": "Some of these results are doubtful; see the notes after them.", "structure": {"cell": {"a": 12.069}, "sites": [["Na", "24d", 0, 0.25, 0.25], ["Mn", "4a", 0, 0, 0], ["I", "8c", 0.25, 0.25, 0.25], ["Br", "24e", 0.2272, 0, 0]], "relaxed_in": "r²SCAN+U+rVV10 (U = 1.7 eV on Mn)", "starting_structure": "a calculated one, made by putting other elements into a structure from the Materials Project or the Crystallography Open Database and relaxing it with the learned potential PET-OMat"}, "values": {"electron_mass_mₑ": 0.36, "electron_density_of_states_mass_mₑ": 0.35, "effective_density_of_conduction_states_at_300_K_per_cm3": 5.3e+18, "distance_to_the_next_conduction_band_of_its_spin_eV": 0.19, "hole_mass_mₑ": 3.6, "hole_density_of_states_mass_mₑ": 3.8, "effective_density_of_valence_states_at_300_K_per_cm3": 1.9e+20, "distance_to_the_next_valence_band_of_its_spin_eV": 0.03}, "ground_state": {"method": "r²SCAN+U+rVV10", "program": "dft", "energy_above_hull_meV_per_atom": 33, "magnetic_order": "antiferromagnetic", "kind_of_order_is_decided_in_this_method": false}, "notes_on_the_results": {"notes": ["The magnetic cell is twice as large as the crystal's primitive cell. That folds the bands, so the next band can be the same one, brought from another wavevector.", "The remaining notes are on the crystal's structure and ground state.", "The magnetic order is undecided, since the lowest states are too close to rank with confidence. The spins lie 8.5 Å or more apart and hardly couple, so they would be paramagnetic at all but the lowest temperatures.", "The gap depends on the order: in r²SCAN+U+rVV10 and on the same k-points, another state, with a net moment of 5.0 μB per formula unit, has a gap that is 0.16 eV narrower."], "on_the_method": {"known_error": "We have no test on magnets or on bands as narrow as its holes', whose masses depend strongly on the functional and the U, and whose real carriers often hop as small polarons."}}, "run_times": {"this_property": ["r²SCAN+U+rVV10 single point with band energies, 7 runs (30 atoms, 54 k-points, spin-polarised): from 21 s (bands at 1 k-point) to 4.5 min (bands at 320 k-points) on 16 vCPUs, summing to 11 min.", "BoltzTraP2, band interpolation and Boltzmann transport (30 atoms, 12 bands, 208 irreducible k-points): 7 s on 4 vCPUs (Intel Xeon).", "Together these used 3.1 vCPU-hours."]}}